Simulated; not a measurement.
{"formula": "KEu(NH2)3", "space_group": "P2_1/c", "property": "Mössbauer parameters", "of": {"nucleus": "151Eu"}, "method": {"name": "r²SCAN", "program": "dft", "known_error": "In our tests its isomer shifts missed 26 measured ones by 1.3 mm/s on average, of a range of 14."}, "notes": ["The parameters are for atoms at rest. Velocities are for the γ ray of 21.54 keV. The coupling is eQVzz, for the ground level's tabulated quadrupole moment Q of +903 mb (Stone, IAEA, INDC(NDS)-0833, 2021).", "The isomer shift is against EuF₃, from the density at the nucleus by a straight line that is fitted to the measured shifts of 26 sites. It spreads the shifts of Eu(II) about half as widely again as they are measured. For Eu(III) it has held only in oxides and a fluoride. Beside Cl and Br, r²SCAN left that ion partly divalent, and its shift 4 mm/s too low. We haven't compared this nucleus's calculated couplings with measured ones.", "Spin–orbit coupling is left out, which can move the gradients at and beside Eu. In our tests it moved some heavy elements' by next to nothing, and Bi's in Bi₂Se₃ by over half.", "The gradients are those of the magnetic state, whose order, uneven filling of the orbitals or slight distortion can give a site a gradient or an asymmetry that the structure's symmetry forbids.", "In a metal, Eu that is really trivalent or of intermediate valence can come out too nearly divalent, with a shift that is several mm/s too low.", "The remaining notes are on the crystal's structure and ground state.", "r²SCAN can make the volume of a compound of divalent Eu 5% too small.", "r²SCAN can choose the wrong magnetic order in a metal."], "caution": "The crystal's structure or ground state is in some doubt; see the notes after the results.", "structure": {"cell": {"a": 6.927, "b": 11.609, "c": 7.013, "beta": 109.49}, "sites": [["K", "4e", 0.2387, 0.0853, 0.1037], ["Eu", "4e", 0.357, 0.7378, 0.5909], ["N", "4e", 0.1183, 0.6503, 0.7623], ["N", "4e", 0.3094, 0.5859, 0.3153], ["N", "4e", 0.3718, 0.178, 0.5461], ["H", "4e", 0.0112, 0.1992, 0.7637], ["H", "4e", 0.0893, 0.5816, 0.8401], ["H", "4e", 0.1563, 0.5841, 0.2316], ["H", "4e", 0.2224, 0.1704, 0.5386], ["H", "4e", 0.354, 0.5059, 0.2855], ["H", "4e", 0.4163, 0.0933, 0.5548]], "relaxed_in": "r²SCAN", "starting_structure": "a guess, made by putting other elements into another crystal's structure, and relaxing or resizing it with learned potentials"}, "values": {"sites": {"Eu": {"isomer_shift_mm_per_s": -10.3, "quadrupole_coupling_mm_per_s": -16.9, "Vzz_1e21_V_per_m2": -13.5, "asymmetry": 0.76, "Vzz_axis": "at 44° to its shortest bond (to N)"}}}, "ground_state": {"method": "r²SCAN", "program": "dft", "energy_above_hull_meV_per_atom": 0, "magnetic_order": "ferromagnetic", "kind_of_order_is_decided_in_this_method": false}, "notes_on_the_results": {"notes": ["No hyperfine field is given, since in our tests at Eu and Gd its contact part was 3 to 8 times the whole measured field.", "The remaining notes are on the crystal's structure and ground state.", "The crystal's relaxation began in space group P2_1 with 44 atoms in the primitive cell, and ended within 0.03 Å of the higher symmetry of space group P2_1/c.", "The magnetic order is undecided, since the lowest states are too close to rank with confidence.", "r²SCAN puts europium's filled 4f states too high, which often closes a gap, and then makes its magnetic order unreliable. In that functional the crystal's electrons nearly fill whole bands, so the real one may well be a semiconductor."]}, "run_times": {"this_property": ["r²SCAN single point with electric field gradients, 2 runs (44 atoms, spin-polarised): 86 s (108 k-points) and 2.2 min (224 k-points) on 16 vCPUs (Intel Xeon)."]}}